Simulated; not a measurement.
{"formula": "Ca5Pd2Bi", "space_group": "I4/mcm", "property": "optical response and colour of a metal", "method": {"name": "r²SCAN", "program": "dft", "known_error": "In our tests on 21 metals, its reflectance near 633 nm missed the measured one by 4 percentage points in the median, but by 19 to 28 in copper, TiN and AuAl₂, and in an earlier test by 38 in VN."}, "notes": ["The spectrum is that of independent particles, without local fields or spin–orbit coupling. The free electrons' damping isn't calculated, but taken as 0.1 eV. The transitions between bands are smeared by 0.1 eV, and their lifetimes, which would smooth peaks and dips, are left out.", "A reflectance is a flat surface's at normal incidence, and the colour is that of its mirror reflection in daylight. They and ε are means over polarisations. The film is free-standing and has that mean ε, and the sunlight is AM1.5G. The sphere is far smaller than the wavelength, and a value for a range is a mean over photon energy. The dip is the lowest clear local minimum from 390 to 750 nm, and its place is only rough.", "The lowest plasmon is taken as the first energy at which ε₁ rises through zero with an ε₂ under 2, or under 5 if that zero is sharp. The strongest peak of energy loss can lie far higher. Over 8 eV ε₁ often grazes zero, so the plasmon can be many eV wide, and another zero could have counted. Its energy hasn't been tested against measurement."], "structure": {"cell": {"a": 7.905, "c": 14.627}, "sites": [["Ca", "4c", 0, 0, 0], ["Ca", "16l", 0.1682, 0.6682, 0.1344], ["Pd", "8h", 0.3761, 0.8761, 0], ["Bi", "4a", 0, 0, 0.25]], "relaxed_in": "r²SCAN", "starting_structure": "a calculated one, made by putting other elements into a structure from the Materials Project or the Crystallography Open Database and relaxing it with the learned potential PET-OMat"}, "values": {"unscreened_plasma_energy_of_free_electrons_eV": 2.3, "least_unscreened_plasma_energy_over_polarisations_eV": 1.91, "polarisation_of_plasmon_and_onset": "across c", "lowest_plasmon_eV": 10.47, "interband_onset_eV": null, "reflectance_percent": {"450 nm": 39, "550 nm": 40, "633 nm": 42, "650 nm": 42}, "permittivity_at_633_nm": {"ε1": 0.4, "ε2": 10}, "dip_in_reflectance": {"wavelength_nm": 420, "reflectance_percent": 38}, "interband_ε2": {"0.5 eV": 51, "0.75 eV": 35, "1 eV": 20, "1.25 eV": 13, "1.5 eV": 13, "2 eV": 9.5, "3 eV": 8.9, "5 eV": 4.9}, "colour_CIELAB": {"L*": 69, "a*": -1, "b*": 1, "C*": 1}, "sunlight_absorbed_by_an_opaque_piece_percent": 51, "daylight_through_a_10_nm_film_percent": 41, "width_of_hyperbolic_range_eV": 0.0, "absorption_of_a_small_sphere_in_water_um2_per_um3": {"400 to 700 nm": 23, "700 to 1350 nm": 11}, "mean_interband_ε2_from_800_to_2500_nm": 24}, "ground_state": {"method": "r²SCAN", "program": "dft", "energy_above_hull_meV_per_atom": 18, "magnetic_order": "none"}, "notes_on_the_results": {"notes": ["The free electrons' plasma energy is 2.30 eV (2.5 across c and 1.9 along c). The plasmon is given for light polarised across c, where the crystal conducts best. That polarisation's ε₁ first rises through zero at 1.78 eV, but with an ε₂ of 11 that is too damped to count as a plasmon. The lowest zero that is sharp, or has little loss, is the plasmon at 10.47 eV.", "For light polarised across c, the ε₂ of the transitions between bands is already over 1 at 0.3 eV, the lowest energy that is looked at, so no onset is given. A clear window, in which it stays under 1 just above the plasmon, is looked for only where the plasmon lies under 5 eV.", "At 633 nm, by axis, ε is −0.91 + 10i across c and 3.0 + 9.5i along c. Depending on the polarisation, it reflects 45% across c and 37% along c, a contrast of 8 points.", "The absorption of a small sphere of it in water has no strong, clear peak between 0.5 and 5 eV, but rises to 90 μm² per μm³ by 5 eV. The sphere's plasmon needs ε₁ near −3.5 and a small ε₂.", "From 1.46 eV to 1.78 eV, ε₁ is negative for one polarisation and positive for another, and that is the widest of several such stretches. But to count as hyperbolic it has to be larger in size than ε₂ in both, and no such range is 0.05 eV wide. Within that stretch it comes nearest at 1.66 eV, where ε is −2.2 + 10i across c and 1.8 + 9.6i along c."]}, "run_times": {"this_property": ["r²SCAN single point with independent-particle optics (16 atoms, 147 k-points, 296 bands, k·p interpolation between the k-points): 1.9 min on 4 vCPUs (AMD EPYC)."]}}